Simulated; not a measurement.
{"formula": "YMnCrO6", "space_group": "P-31c", "property": "Bader charges", "method": {"name": "r²SCAN+U (U = 1.7 eV on Mn and 1 eV on Cr), with Bader's analysis of the density", "program": "our DFT code", "known_error": "In our tests on over 100 crystals, our DFT code's and VASP's mean charges of an element differed by 0.01 e in the median, and by about 0.3 e at most, in perchlorates, where our DFT code's match a calculation with all the electrons."}, "notes": ["A Bader charge is not an oxidation state: in a salt it's usually smaller, and in an alloy it also counts how the atoms share the space.", "Our own script averages the atoms' charges, and gives any maximum of the density on a bond between two like atoms of a non-metal or metalloid to those atoms.", "The remaining notes are on the crystal's structure and ground state.", "In our tests on oxides, the gap in r²SCAN with a U missed measured ones by 0.5 eV on average, and was about as often too wide as too narrow.", "r²SCAN+U can choose the wrong magnetic order, or give one to a crystal that really has none."], "values": {"mean_charges_e": {"Y": 2.35, "Mn": 2.03, "Cr": 2.22, "O": -1.1}, "mean_basin_volumes_Å3": {"Y": 12.7, "Mn": 6.4, "Cr": 6.2, "O": 12.6}}, "structure": {"cell": {"a": 4.909, "c": 9.695}, "sites": [["Y", "2b", 0, 0, 0], ["Mn", "2c", "1/3", "2/3", 0.25], ["Cr", "2d", "2/3", "1/3", 0.25], ["O", "12i", 0.0032, 0.3726, 0.643]], "relaxed_in": "r²SCAN+U (U = 1.7 eV on Mn and 1 eV on Cr)", "starting_structure": "a calculated one from the Open Quantum Materials Database"}, "ground_state": {"method": "r²SCAN+U", "program": "our DFT code", "energy_above_hull_meV_per_atom": 91, "magnetic_order": "ferromagnetic"}, "run_times": {"this_property": ["Our DFT code, r²SCAN+U single point with Bader charges (18 atoms, 256 k-points, spin-polarised): 21 s on 16 vCPUs (AMD EPYC)."]}}